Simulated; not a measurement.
{"formula": "LaAgTe2", "space_group": "P2_1/c", "property": "lattice thermal conductivity", "of": {"temperature_K": 300}, "method": {"name": "the phonons' Boltzmann equation with three-phonon, four-phonon and isotope scattering, and wave-like tunnelling between branches, on forces from r²SCAN+rVV10", "program": "The DFT code, phono3py 4.13 and FourPhonon 1.3, with our own scripts for the force constants", "known_error": "In our test of r²SCAN near 300 K on 44 crystals that are bonded in three dimensions, it lay typically 13% above single crystals' measured values and 50% above polycrystals', and one in ten was off by a factor of 2."}, "notes": ["The crystal is taken as perfectly ordered, and any mixing of its elements on one kind of site, as in a solid solution, would usually lower the conductivity, and greatly if their masses differ widely.", "The conductivity is a mean over directions, for the perfect lattice as it is at 0 K, whether or not that survives to this temperature.", "The force constants were fitted to the forces in 86 randomly displaced supercells, with Born charges found by perturbation theory with r²SCAN.", "The strongest bonds set the cubic forces' share, which says little of a loosely held atom.", "The carriers' medians are weighted by the heat that each mode carries, and that of the free path needn't be the product of the other two. These medians follow whichever modes still carry the heat, so more scattering can raise them.", "Branches are counted from the lowest at each wavevector.", "The phonons' mesh has 441 wavevectors, and a listed mode's share of the heat is that of all its equivalent wavevectors together. The modes nearest Γ also stand for the longer waves that the mesh misses, so their shares, and those of the lowest frequencies, depend on the mesh.", "Tunnelling between branches is in the conductivity, and is left out of the shares of the heat and of the medians.", "An element's sites are numbered in the order in which the structure lists them.", "Wavevectors q are in the reciprocal axes of the conventional cell.", "The values leave out spin–orbit coupling.", "The remaining notes are on the crystal's structure and ground state.", "r²SCAN+rVV10 puts Cu's and Ag's filled d levels too high, so such a compound's gap is typically 0.6 to 1.1 eV too narrow, and can close.", "With spin–orbit coupling a gap in r²SCAN+rVV10 is usually too narrow, so it needn't be nearer the real one than the gap without."], "values": {"conductivity_W_per_m_K": 1.0, "conductivity_by_axis_W_per_m_K": {"a": 0.8, "b": 1.2, "c": 1.1}, "isotopically_pure_conductivity_W_per_m_K": 1.0, "conductivity_in_100_nm_grains_W_per_m_K": 0.76, "conductivity_by_axis_within_one_100_nm_grain_W_per_m_K": {"a": 0.58, "b": 0.9, "c": 0.8}, "frequency_below_which_heat_is_carried_in_100_nm_grains_cm-1": {"50%": 29, "90%": 96}, "percent_of_heat_by_the_lowest_three_branches_in_100_nm_grains": 69, "lattice_thermal_diffusivity_mm2_per_s": 0.74, "isochoric_heat_capacity_MJ_per_m3_K": 1.37, "heat_carriers": {"median_free_path_nm": 29, "median_speed_km_per_s": 1.5, "median_lifetime_ps": 16, "percent_of_heat_capacity_that_carries_half_the_heat": 0.48}, "frequency_below_which_heat_is_carried_cm-1": {"50%": 24, "90%": 85}, "percent_of_heat_by_frequency_cm-1": {"0 to 20": 34, "20 to 40": 46, "40 to 60": 7, "60 to 80": 4, "80 to 100": 5, "100 to 120": 3, "over 120": 2}, "percent_of_heat_by_branch": {"1": 29, "2": 24, "3": 25, "4": 2, "5": 2, "6": 1, "7 to 48": 17}, "modes_that_carry_the_most_heat": [{"branch": 3, "at": "q = (0, 1/7, 0)", "equivalent_wavevectors": 2, "frequency_cm-1": 20, "speed_km_per_s": 3.3, "lifetime_ps": 42, "percent_of_heat": 4.3}, {"branch": 3, "at": "q = (1/9, 0, 0)", "equivalent_wavevectors": 2, "frequency_cm-1": 14, "speed_km_per_s": 2.9, "lifetime_ps": 65, "percent_of_heat": 4.2}, {"branch": 3, "at": "q = (1/9, 0, −1/7)", "equivalent_wavevectors": 2, "frequency_cm-1": 23, "speed_km_per_s": 3.0, "lifetime_ps": 34, "percent_of_heat": 2.5}, {"branch": 3, "at": "q = (0, 0, 1/7)", "equivalent_wavevectors": 2, "frequency_cm-1": 21, "speed_km_per_s": 3.3, "lifetime_ps": 22, "percent_of_heat": 2.4}, {"branch": 1, "at": "q = (1/9, 0, 0)", "equivalent_wavevectors": 2, "frequency_cm-1": 8, "speed_km_per_s": 1.8, "lifetime_ps": 100, "percent_of_heat": 2.4}, {"branch": 3, "at": "q = (1/9, 1/7, 0)", "equivalent_wavevectors": 4, "frequency_cm-1": 25, "speed_km_per_s": 2.9, "lifetime_ps": 19, "percent_of_heat": 2.3}, {"branch": 1, "at": "q = (0, 0, 1/7)", "equivalent_wavevectors": 2, "frequency_cm-1": 10, "speed_km_per_s": 1.7, "lifetime_ps": 86, "percent_of_heat": 2.3}, {"branch": 3, "at": "q = (0, 1/7, 1/7)", "equivalent_wavevectors": 4, "frequency_cm-1": 29, "speed_km_per_s": 3.1, "lifetime_ps": 15, "percent_of_heat": 2.1}], "heat_capacity_weighted_anharmonic_linewidth_percent_of_frequency": 4.0, "cubic_forces_at_classical_thermal_displacements_percent_of_harmonic": 22, "four_phonon_percent_of_heat_carrying_phonons_scattering": 10, "tunnelling_percent_of_conductivity": 18}, "structure": {"cell": {"a": 7.352, "b": 8.204, "c": 7.942, "beta": 96.54}, "sites": [["Ag", "4e", 0.066, 0.1635, 0.0402], ["La", "4e", 0.3036, 0.5429, 0.2008], ["Te", "4e", 0.1125, 0.6023, 0.7891], ["Te", "4e", 0.4302, 0.225, 0.9986]], "relaxed_in": "r²SCAN+rVV10", "starting_structure": "a calculated one from the Alexandria database"}, "ground_state": {"method": "r²SCAN+rVV10", "program": "dft", "energy_above_hull_meV_per_atom": 6, "magnetic_order": "none"}, "notes_on_the_results": {"notes": ["The conductivity would be 9% higher without four-phonon scattering, and unchanged in the relaxation-time approximation.", "Our own correction for the longest sound waves, which phono3py's mesh samples poorly, gives 14% of the conductivity.", "The grains' walls are taken to scatter every phonon. The conductivity in grains includes 0.18 W/(m K) of tunnelling, which was calculated again with the walls' scattering added to the modes' widths. The values by axis within one grain include tunnelling.", "Tunnelling isn't calculated again for the mean values without four-phonon scattering and with one isotope of each element, but is held at 0.18 W/(m K).", "By the fitted force constants, the lowest optical mode at Γ is 40 cm⁻¹, with 53% of its kinetic energy on Ag, 36% on Te (25% on Te1 and 11% on Te2) and 11% on La; and the lowest mode of the waves that double the cell, at q = (1/2, 0, 0), is 27 cm⁻¹, with 55% of its kinetic energy on Ag and 37% on Te (32% on Te1). Under 40 cm⁻¹ the fit can be off by tens of cm⁻¹, and can hide a weak instability. A mode can be low because its atoms are heavy, so these shares needn't show which atom is held most loosely.", "A separate calculation of its harmonic spectrum, by frozen waves, found no imaginary mode at its own wavevectors."]}, "run_times": {"this_property": ["Drawing of randomly displaced supercells: 2 s on 4 vCPUs (Intel Xeon).", "r²SCAN+rVV10 single point, 90 runs: from 10 s (48 atoms, 4 k-points) to 65 s (80 atoms, 2×2×2 k-mesh) on 16 vCPUs, summing to 40 min.", "r²SCAN DFPT permittivity and Born charges with their ground state (16 atoms, 54 k-points, 160-point k-mesh for the density and further k-points of its own for the field's response): 6.2 min on 16 vCPUs (Intel Xeon).", "phono3py and FourPhonon, phonon Boltzmann transport with three-phonon scattering and randomly sampled four-phonon processes, after a fit of force constants to given forces (16 atoms, 441 three-phonon q-points): 3.4 min on 16 vCPUs (AMD EPYC).", "Together these used 13 vCPU-hours."]}}